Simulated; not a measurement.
{"formula": "B6As", "space_group": "R-3m", "property": "Seebeck coefficient against doping and temperature", "of": {"carriers": "electrons"}, "method": {"name": "Boltzmann equation at a constant relaxation time, on r²SCAN's bands with spin–orbit coupling", "program": "The DFT code and BoltzTraP2 26.3.1"}, "notes": ["BoltzTraP2 interpolated the bands from 383 k-points that symmetry leaves distinct, and misses further points near the edges by about 4 meV.", "Each mass is that of one parabolic band with as many electrons and the same conductivity or Seebeck coefficient.", "The values without an axis are for grains of all orientations side by side.", "While one sign of carrier conducts, the coefficient depends on how the relaxation time changes with energy, and not on its length. The second set of values has scattering in proportion to the density of states, which in doped crystals missed measurements by more, nearly always falling short, and sometimes had the wrong sign.", "The highest power factor is sought among the dopings of 10¹⁷ to 10²¹ per cm³ that give the coefficient the carriers' own sign, and leave the Fermi level within 0.5 eV of the gap.", "Doping only moves the Fermi level in the static crystal's bands, which is crude at 10²¹ per cm³. Phonon drag and polarons are left out, and whether the crystal can be so doped or so heated isn't calculated.", "The remaining notes are on the crystal's structure and ground state.", "The gap in r²SCAN is typically 20 to 30% too narrow, by our tests."], "caution": "Some of these results are doubtful; see the notes after them.", "values": {"net_doping_per_cm3": [1e+18, 1e+19, 1e+20, 1e+21], "seebeck_coefficient_microvolt_per_K": {"300 K": [-483, -288, -119, -33], "600 K": [-579, -382, -196, -66], "900 K": [-637, -439, -248, -95]}, "seebeck_coefficient_with_scattering_by_density_of_states_microvolt_per_K": {"300 K": [-431, -239, -80, -8], "600 K": [-523, -326, -145, -21], "900 K": [-576, -378, -189, -39]}, "seebeck_coefficient_by_axis_microvolt_per_K": {"a": {"300 K": [-484, -289, -120, -32], "600 K": [-580, -383, -197, -63], "900 K": [-637, -439, -247, -92]}, "c": {"300 K": [-483, -288, -118, -34], "600 K": [-578, -381, -195, -68], "900 K": [-637, -440, -248, -99]}}, "conductivity_over_relaxation_time_1e18_per_ohm_m_s": {"300 K": [0.082, 0.82, 8.1, 71], "600 K": [0.08, 0.8, 7.9, 70], "900 K": [0.077, 0.77, 7.6, 67]}, "conductivity_over_relaxation_time_by_axis_1e18_per_ohm_m_s": {"a": {"300 K": [0.058, 0.58, 5.7, 52], "600 K": [0.057, 0.57, 5.6, 50], "900 K": [0.055, 0.55, 5.4, 48]}, "c": {"300 K": [0.13, 1.3, 13, 110], "600 K": [0.13, 1.3, 12, 110], "900 K": [0.12, 1.2, 12, 110]}}, "fermi_level_above_the_conduction_band_bottom_eV": {"300 K": [-0.08, -0.02, 0.08, 0.34], "600 K": [-0.22, -0.1, 0.05, 0.33], "900 K": [-0.38, -0.2, 0.0, 0.31]}, "conductivity_mass_in_electron_masses": {"300 K": [0.34, 0.34, 0.35, 0.39], "600 K": [0.35, 0.35, 0.36, 0.4], "900 K": [0.37, 0.37, 0.37, 0.42]}, "seebeck_mass_in_electron_masses": {"300 K": [0.92, 0.93, 0.96, 1.1], "600 K": [0.97, 0.98, 1.0, 1.1], "900 K": [1.0, 1.0, 1.0, 1.1]}, "highest_power_factor_over_relaxation_time_1e10_W_per_m_K2_s": {"300 K": 11, "600 K": 34, "900 K": 63}, "doping_at_that_power_factor_per_cm3": {"300 K": 1e+20, "600 K": 3e+20, "900 K": 6e+20}, "seebeck_coefficient_at_that_power_factor_microvolt_per_K": {"300 K": -117, "600 K": -126, "900 K": -126}, "gap_of_these_bands_eV": 2.88}, "structure": {"cell": {"a": 6.132, "c": 11.896}, "sites": [["B", "18h", 0.1033, 0.8967, 0.3816], ["B", "18h", 0.1503, 0.8497, 0.5279], ["As", "6c", 0, 0, 0.1004]], "relaxed_in": "r²SCAN", "starting_structure": "a calculated one from the Materials Project"}, "ground_state": {"method": "r²SCAN", "program": "dft", "energy_above_hull_meV_per_atom": 0, "magnetic_order": "none"}, "notes_on_the_results": {"notes": ["The bands have a gap of 2.88 eV, against a gap of 2.88 eV without spin–orbit coupling.", "Within 0.3 eV of their bottom, the conduction bands have minima at the zone-boundary point k = (0.5, 0, 0.5) (3 valleys) and at the zone-boundary point k = (0, 0, 1.5) (one valley, 0.10 eV higher). Here k is in the reciprocal axes of the conventional cell. Valleys with a barrier of under 15 meV between them count as one."], "on_the_method": {"known_error": "In our only tests with gaps over 1 eV in r²SCAN, on three oxides and TiCoSb, whose gaps reach 2.2 eV, it fell short of all 14 measured coefficients, typically by a third."}}, "run_times": {"this_property": ["r²SCAN+SOC single point with band energies, 3 runs (14 atoms, 80 k-points): from 9 s (bands at 44 k-points) to 21 s (bands at 219 k-points) on 16 vCPUs (AMD EPYC), summing to 47 s.", "BoltzTraP2, band interpolation and Boltzmann transport (14 atoms, 8 bands, 383 irreducible k-points): 5 s on 4 vCPUs (Intel Xeon).", "BoltzTraP2, band interpolation and search for valleys (14 atoms, 8 bands, 383 irreducible k-points): 3 s on 4 vCPUs (Intel Xeon).", "Together these used 13 vCPU-minutes."]}}